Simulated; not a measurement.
{"formula": "Pb", "space_group": "Fm-3m", "property": "the elastic constants, and the bulk, shear and Young's moduli", "method": {"name": "small strains, starting from the crystal as relaxed in SCAN", "program": "VASP 6.6.1", "run_in": "SCAN", "as_run": ["VASP strained the relaxed crystal, in SCAN."], "in_general": "The cell is strained slightly along each independent direction, its atoms are relaxed, and the elastic constants are read from the stresses, in the ground state's own method and magnetic order. The moduli are Hill's means for a dense polycrystal at 0 K. They say how a perfect crystal gives at first, and nothing of when it yields or breaks. Our DFT code, VASP or ABINIT gives the forces and stresses, and our own scripts fit the constants to them. Outside our DFT code they also relax the atoms, and they correct VASP's stress for its cutoff."}, "notes": ["VASP strained the relaxed crystal, in SCAN."], "caution": "Some of these results are doubtful; see the notes after them.", "values": {"bulk_modulus_in_GPa": 46, "shear_modulus_in_GPa": 11, "Young's_modulus_in_GPa": 31}, "structure": {"cell": {"a": 4.969}, "sites": [["Pb", "4a", 0, 0, 0]], "relaxed_in": "SCAN", "starting_structure": "a measured one from the Crystallography Open Database"}, "notes_on_the_results": {"notes": ["Elastic constants in GPa (atoms relaxed under strains of about 2%): C₁₁ = 53.0, C₁₂ = 42.0, C₄₄ = 18.4.", "A polycrystal, by Hill's mean: bulk modulus 45.7 GPa, shear modulus 11.3 GPa, Young's modulus 31.4 GPa, Poisson's ratio 0.39. The crystal is so anisotropic that the mean is only a rough guide, since Reuss's and Voigt's bounds put the shear modulus between 9.5 and 13.2 GPa."]}, "run_times": {"this_calculation": ["The learned potential PET-OMat, finite-difference Hessian to precondition DFT's relaxation, 2 runs (1 atom): 1 s each on 4 vCPUs (Intel Xeon).", "VASP, SCAN relaxation in a fixed cell for the elastic constants, 2 runs (1 atom, 23×23×23 k-mesh, 1 step): 2.0 to 2.2 min each on 16 vCPUs.", "Together these used 68 vCPU-minutes."]}}